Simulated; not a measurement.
{"formula": "TlCeCuS3", "space_group": "Cmcm", "property": "Bader charges", "method": {"name": "r²SCAN, with Bader's analysis of the density", "program": "our DFT code", "known_error": "In our tests on over 100 crystals, our DFT code's and VASP's mean charges of an element differed by 0.01 e in the median, and by about 0.3 e at most, in perchlorates, where our DFT code's match a calculation with all the electrons."}, "notes": ["A Bader charge is not an oxidation state: in a salt it's usually smaller, and in an alloy it also counts how the atoms share the space.", "Our own script averages the atoms' charges, and gives any maximum of the density on a bond between two like atoms of a non-metal or metalloid to those atoms.", "The values leave out spin–orbit coupling.", "The remaining notes are on the crystal's structure and ground state.", "r²SCAN leaves the 4f electron of trivalent Ce at the Fermi level, which can make an insulator a metal. A partly filled 4f shell has several states in r²SCAN, and a calculation can end in one that is up to 0.1 eV per atom above the lowest.", "r²SCAN puts Cu's and Ag's filled d levels too high, so such a compound's gap is typically 0.6 to 1.1 eV too narrow, and can close.", "With spin–orbit coupling a gap in r²SCAN is usually too narrow, so it needn't be nearer the real one than the gap without."], "caution": "The crystal's structure or ground state is in some doubt; see the notes after the results.", "structure": {"cell": {"a": 4.007, "b": 13.934, "c": 10.449}, "sites": [["Tl", "4c", 0, 0.2552, 0.25], ["Ce", "4a", 0, 0, 0], ["Cu", "4c", 0, 0.5343, 0.25], ["S", "4c", 0, 0.9405, 0.25], ["S", "8f", 0, 0.3762, 0.5662]], "relaxed_in": "r²SCAN", "starting_structure": "a calculated one from the Alexandria database"}, "values": {"mean_charges_e": {"Tl": 0.68, "Ce": 1.92, "Cu": 0.48, "S": -1.03}, "mean_basin_volumes_Å3": {"Tl": 30.2, "Ce": 18.2, "Cu": 13.2, "S": 28.1}}, "ground_state": {"method": "r²SCAN", "program": "our DFT code", "energy_above_hull_meV_per_atom": 0, "magnetic_order": "none"}, "notes_on_the_results": {"notes": ["The remaining notes are on the crystal's structure and ground state.", "Its Ce comes out tetravalent, with no moment, which is doubtful in a compound without N, O, F or Cl: in our tests Ce was trivalent in all 30 such compounds that had a gap and a measured structure, though most of their formulas ask for that. So the real crystal, if it exists, may have moments on Ce, and then a narrower gap or none, whatever the method's usual error."]}, "run_times": {"this_property": ["Our DFT code, r²SCAN single point with Bader charges (12 atoms, 144 k-points): 2.1 min on 4 vCPUs (Intel Xeon)."]}}